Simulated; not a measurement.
{"formula": "VNi2Ir8", "space_group": "C2/m", "property": "Mössbauer parameters", "of": {"nucleus": "193Ir"}, "method": {"name": "r²SCAN", "program": "dft", "known_error": "These runs use's own PAW data, which differ from the ground state's."}, "notes": ["Spin–orbit coupling is left out, which can move the gradients at and beside Ir. In our tests it moved some heavy elements' by next to nothing, and Bi's in Bi₂Se₃ by over half."], "values": {"sites": {"Ir1": {"isomer_shift_mm_per_s": 0.42, "quadrupole_splitting_mm_per_s": 0.56, "Vzz_1e21_V_per_m2": 3.59, "asymmetry": 0.32, "Vzz_axis": "at 24° to its shortest bond (to Ni)"}, "Ir2": {"isomer_shift_mm_per_s": 0.51, "quadrupole_splitting_mm_per_s": 0.75, "Vzz_1e21_V_per_m2": 4.78, "asymmetry": 0.36, "Vzz_axis": "along c"}, "Ir3": {"isomer_shift_mm_per_s": 0.62, "quadrupole_splitting_mm_per_s": 1.2, "Vzz_1e21_V_per_m2": 7.18, "asymmetry": 0.74, "Vzz_axis": "at 47° to its shortest bond (to Ir)"}, "Ir4": {"isomer_shift_mm_per_s": 0.57, "quadrupole_splitting_mm_per_s": 0.82, "Vzz_1e21_V_per_m2": 4.89, "asymmetry": 0.71, "Vzz_axis": "at 38° to its shortest bond (to Ir)"}}, "mean_isomer_shift_mm_per_s": 0.53}, "structure": {"cell": {"a": 13.584, "b": 3.783, "c": 6, "beta": 105.79}, "sites": [["V", "2a", 0, 0, 0], ["Ni", "4i", 0.2735, 0, 0.3677], ["Ir", "4i", 0.0939, 0, 0.4538], ["Ir", "4i", 0.1817, 0, 0.9092], ["Ir", "4i", 0.3646, 0, 0.8202], ["Ir", "4i", 0.4567, 0, 0.2684]], "relaxed_in": "r²SCAN", "starting_structure": "a calculated one from the Alexandria database"}, "ground_state": {"method": "r²SCAN", "program": "dft", "energy_above_hull_meV_per_atom": 48, "magnetic_order": "none"}, "notes_on_the_results": {"notes": ["The parameters are for atoms at rest. Velocities are for the γ ray of 73 keV. The splitting has the sign of eQVzz, for the ground level's tabulated quadrupole moment Q of +751 mb (Stone, IAEA, INDC(NDS)-0833, 2021). A site's number counts its element's sites in the structure's order.", "By Löwdin's projections in the DFT code, Ir2's d orbitals hold 7.91 electrons, and dxy + dx²−y² − (dxz + dyz)/2 − dz² is −0.03, with z along the axis of Vzz; Ir3's d orbitals hold 7.88 electrons, and dxy + dx²−y² − (dxz + dyz)/2 − dz² is −0.05, with z along the axis of Vzz; Ir4's d orbitals hold 7.88 electrons, and dxy + dx²−y² − (dxz + dyz)/2 − dz² is −0.02, with z along the axis of Vzz. These counts move charge from anions to cations, so they compare only between sites with like neighbours, and to about 0.03 electron. A positive imbalance makes Vzz more positive, but uneven p orbitals, which aren't counted, often outweigh it.", "The isomer shift is against Ir metal, from the density at the nucleus by a straight line that is fitted to the measured shifts of 7 sites. So few sites make the known error itself unsure, and five of them are complex ions, which we calculated in salts of our own choice."]}, "run_times": {"this_property": ["r²SCAN single point with electric field gradients (11 atoms, 1,440 k-points): 71 s on 16 vCPUs (Intel Xeon).", "r²SCAN single point with electric field gradients on a coarser k-mesh as a check (11 atoms, 640 k-points): 24 s on 4 vCPUs (AMD EPYC).", "r²SCAN single point (11 atoms, 640 k-points): 19 s on 16 vCPUs (AMD EPYC).", "Together these used 26 vCPU-minutes."]}}